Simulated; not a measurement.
{"formula": "V2W2Cr", "space_group": "C2/m", "property": "optical response and colour of a metal", "method": {"name": "r²SCAN", "program": "dft", "known_error": "In our tests on 21 metals, its reflectance near 633 nm missed the measured one by 4 percentage points in the median, but by 19 to 28 in copper, TiN and AuAl₂, and in an earlier test by 38 in VN."}, "notes": ["The spectrum is that of independent particles, without local fields or spin–orbit coupling. The free electrons' damping isn't calculated, but taken as 0.1 eV. The transitions between bands are smeared by 0.1 eV, and their lifetimes, which would smooth peaks and dips, are left out.", "A reflectance is a flat surface's at normal incidence, and the colour is that of its mirror reflection in daylight. They and ε are means over polarisations. The film is free-standing and has that mean ε, and the sunlight is AM1.5G. The sphere is far smaller than the wavelength, and a value for a range is a mean over photon energy.", "The lowest plasmon is taken as the first energy at which ε₁ rises through zero with an ε₂ under 2, or under 5 if that zero is sharp. The strongest peak of energy loss can lie far higher. Over 8 eV ε₁ often grazes zero, so the plasmon can be many eV wide, and another zero could have counted. Its energy hasn't been tested against measurement.", "The remaining notes are on the crystal's structure and ground state.", "r²SCAN puts the magnetic metals Cr, Fe and Co too low in energy beside many of their compounds, so one that has been made can seem unstable, most of all where that element is among its competing phases."], "values": {"unscreened_plasma_energy_of_free_electrons_eV": 5.2, "least_unscreened_plasma_energy_over_polarisations_eV": 5.01, "polarisation_of_plasmon_and_onset": "none, as they are those of the mean ε", "lowest_plasmon_eV": 11.01, "interband_onset_eV": null, "reflectance_percent": {"450 nm": 57, "550 nm": 59, "633 nm": 59, "650 nm": 59}, "permittivity_at_633_nm": {"ε1": 0.42, "ε2": 29}, "interband_ε2": {"0.5 eV": 131, "0.75 eV": 54, "1 eV": 40, "1.25 eV": 36, "1.5 eV": 31, "2 eV": 28, "3 eV": 21, "5 eV": 19}, "colour_CIELAB": {"L*": 81, "a*": -1, "b*": 2, "C*": 2}, "sunlight_absorbed_by_an_opaque_piece_percent": 35, "daylight_through_a_10_nm_film_percent": 15, "width_of_hyperbolic_range_eV": 0.0, "absorption_of_a_small_sphere_in_water_um2_per_um3": {"400 to 700 nm": 10, "700 to 1350 nm": 4.1}, "mean_interband_ε2_from_800_to_2500_nm": 49}, "structure": {"cell": {"a": 9.12, "b": 4.254, "c": 7.479, "beta": 106.48}, "sites": [["V", "4i", 0.0451, 0, 0.3469], ["V", "4i", 0.1527, 0, 0.0495], ["W", "4i", 0.3455, 0, 0.4475], ["W", "4i", 0.452, 0, 0.1496], ["Cr", "4i", 0.2502, 0, 0.7504]], "relaxed_in": "r²SCAN", "starting_structure": "a calculated one from the Alexandria database"}, "ground_state": {"method": "r²SCAN", "program": "dft", "energy_above_hull_meV_per_atom": 63, "magnetic_order": "none"}, "notes_on_the_results": {"notes": ["The free electrons' plasma energy is 5.20 eV (5.5 at 22° from c, 5.0 at 38° from a and 5.0 along b). The mean ε₁ first rises through zero at 1.87 eV, but with an ε₂ of 29 that is too damped to count as a plasmon. The lowest zero that is sharp, or has little loss, is the plasmon at 11.01 eV.", "The mean ε₂ of the transitions between bands is already over 1 at 0.3 eV, the lowest energy that is looked at, so no onset is given. A clear window, in which it stays under 1 just above the plasmon, is looked for only where the plasmon lies under 5 eV.", "At 633 nm, by axis, ε is −0.24 + 29i at 39° from c, 0.33 + 28i at 22° from a and 1.2 + 29i along b.", "The absorption of a small sphere of it in water has no strong, clear peak between 0.5 and 5 eV, but rises to 26 μm² per μm³ by 5 eV. The sphere's plasmon needs ε₁ near −3.5 and a small ε₂.", "From 1.82 eV to 2.18 eV, ε₁ is negative for one polarisation and positive for another, and that is the widest of several such stretches. But to count as hyperbolic it has to be larger in size than ε₂ in both, and no such range is 0.05 eV wide. Within that stretch it comes nearest at 1.88 eV, where ε is −0.56 + 29i at 38° from c and 0.64 + 29i along b."]}, "run_times": {"this_property": ["r²SCAN single point with independent-particle optics (10 atoms, 400 k-points, 200-point k-mesh for the optics, 164 bands, k·p interpolation between the k-points): 3.5 min on 4 vCPUs (AMD EPYC)."]}}